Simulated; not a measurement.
{"formula": "Ti3PS3", "space_group": "I4_132", "property": "plasma frequency and Fermi velocity", "method": {"name": "r²SCAN", "program": "The DFT code and BoltzTraP2 26.3.1", "known_error": "In our tests on 28 metals, its plasma frequencies missed the measured ones by 13% in the median and were mostly too high, most of all in the magnets Fe and FeSn, at 1.7 and 2.6 times the measured."}, "notes": ["BoltzTraP2 interpolated the bands from 56 irreducible k-points. The sums over the Fermi surface are at 300 K, without spin–orbit coupling. The plasma frequency is Drude's, unscreened. All electrons are taken to have one mean free path λ, which isn't calculated. Correlations that make electrons heavier are left out."], "values": {"plasma_frequency_eV": 1.02, "rms_fermi_velocity_1e5_m_per_s": 1.56, "resistivity_times_mean_free_path_1e-16_ohm_m2": 82.7}, "structure": {"cell": {"a": 9.856}, "sites": [["Ti", "24g", 0.125, 0.1203, 0.3703], ["P", "8a", 0.125, 0.125, 0.125], ["S", "24h", 0.125, 0.3748, 0.8752]], "relaxed_in": "r²SCAN", "starting_structure": "a calculated one from the Alexandria database"}, "ground_state": {"method": "r²SCAN", "program": "dft", "energy_above_hull_meV_per_atom": 51, "magnetic_order": "none"}, "notes_on_the_results": {"notes": ["On their own k-mesh, these sums have 0.28 states per eV and atom at the Fermi level."]}, "run_times": {"this_property": ["r²SCAN single point with band energies, 5 runs (28 atoms, 5×5×5 k-mesh): from 24 s (bands at 29 k-points) to 3.4 min (bands at 320 k-points) on 16 vCPUs (Intel Xeon), summing to 7.1 min.", "BoltzTraP2, band interpolation and Boltzmann transport, 3 runs (28 atoms): from 3 s (11 bands, 16 irreducible k-points) to 3 s (13 bands, 56 irreducible k-points) on 4 vCPUs (AMD EPYC), summing to 9 s.", "Together these used 1.9 vCPU-hours."]}}